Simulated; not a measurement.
{"formula": "K2IrO4", "space_group": "C2/m", "property": "Mössbauer parameters", "of": {"nucleus": "193Ir"}, "method": {"name": "r²SCAN", "program": "dft", "known_error": "These runs use the DFT code's usual PAW data, as the ground state did."}, "notes": ["The hyperfine field rests on the calculated magnetic order, leaves out its orbital and dipolar parts, which can be as large, and isn't given as a value. It has hardly been tested at this nucleus, and may be several times off.", "Spin–orbit coupling is left out, which can move the gradients at and beside Ir. In our tests it moved some heavy elements' by next to nothing, and Bi's in Bi₂Se₃ by over half.", "The gradients are those of the magnetic state, whose order, uneven filling of the orbitals or slight distortion can give a site a gradient or an asymmetry that the structure's symmetry forbids.", "The gradient at Ir depends on how its open d shell is filled, which spin–orbit coupling, left out here, can change. In our tests on four salts of Fe with nearly degenerate d orbitals, the splittings were mostly 1.6 to 3 times too large.", "The remaining notes are on the crystal's structure and ground state.", "The magnetic orders were compared without spin–orbit coupling, which is strong on Ir, and can change which is lowest.", "r²SCAN can choose the wrong magnetic order, or give one to a crystal that really has none."], "caution": "The crystal's structure or ground state is in some doubt; see the notes after the results.", "values": {"sites": {"Ir": {"isomer_shift_mm_per_s": 1.02, "quadrupole_splitting_mm_per_s": 3.69, "Vzz_1e21_V_per_m2": 23.8, "asymmetry": 0.18, "Vzz_axis": "at 90° to its shortest bond (to O)", "contact_hyperfine_field_T": null}}}, "structure": {"cell": {"a": 11.108, "b": 3.158, "c": 6.6, "beta": 117.68}, "sites": [["K", "4i", 0.3377, 0, 0.3173], ["Ir", "2a", 0, 0, 0], ["O", "4i", 0.0427, 0, 0.3024], ["O", "4i", 0.3763, 0, 0.9451]], "relaxed_in": "r²SCAN", "starting_structure": "a calculated one from the Alexandria database"}, "ground_state": {"method": "r²SCAN", "program": "dft", "energy_above_hull_meV_per_atom": 3, "magnetic_order": "antiferromagnetic"}, "notes_on_the_results": {"notes": ["The parameters are for atoms at rest. Velocities are for the γ ray of 73 keV. The splitting has the sign of eQVzz, for the ground level's tabulated quadrupole moment Q of +751 mb (Stone, IAEA, INDC(NDS)-0833, 2021).", "At Ir the calculation gives a contact hyperfine field of size 25.4 T.", "By Löwdin's projections in the DFT code, Ir's d orbitals hold 6.66 electrons, and dxy + dx²−y² − (dxz + dyz)/2 − dz² is +0.10, with z along the axis of Vzz. These counts move charge from anions to cations, so they compare only between sites with like neighbours, and to about 0.03 electron. A positive imbalance makes Vzz more positive, but uneven p orbitals, which aren't counted, often outweigh it.", "The isomer shift is against Ir metal, from the density at the nucleus by a straight line that is fitted to the measured shifts of 7 sites. So few sites make the known error itself unsure, and five of them are complex ions, which we calculated in salts of our own choice.", "The remaining notes are on the crystal's structure and ground state.", "In its magnetic order, a distortion strains the crystal by up to 0.5% and shifts atoms by up to 0.01 Å, which is averaged out in the structure that is given.", "Without a U, the gap in r²SCAN of a compound with moments on an open d shell can be several times too narrow.", "We don't give the band gap with spin–orbit coupling, which is in doubt."]}, "run_times": {"this_property": ["r²SCAN single point with electric field gradients (14 atoms, 480 k-points, spin-polarised): 29 s on 16 vCPUs (Intel Xeon).", "r²SCAN single point (14 atoms, 480 k-points, spin-polarised): 39 s on 16 vCPUs (AMD EPYC).", "Together these used 18 vCPU-minutes."]}}